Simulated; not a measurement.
{"formula": "CrP3O9", "space_group": "Cc", "property": "band gap and magnetic moments under pressure", "method": {"name": "r²SCAN+U (U = 1 eV on Cr), from cells of slightly less and more volume with the shape and atoms relaxed, at 0 K", "program": "dft", "known_error": "In our tests of r²SCAN on nine mostly stiff crystals without moments, the gap's dE/d ln V was on average 1.0 eV from the measured one and its dE/dP 7 meV per GPa, though a soft crystal's error per GPa can be many times that, and those tests say nothing of a magnet's slopes."}, "notes": ["The remaining notes are on the crystal's structure and ground state.", "In our tests on oxides, the gap in r²SCAN with a U missed measured ones by 0.5 eV on average, and was about as often too wide as too narrow.", "r²SCAN+U can choose the wrong magnetic order, or give one to a crystal that really has none."], "caution": "The crystal's structure or ground state is in some doubt; see the notes after the results.", "structure": {"cell": {"a": 13.08, "b": 19.025, "c": 9.369, "beta": 126.97}, "sites": [["Cr", "4a", 0, 0.0794, 0], ["Cr", "4a", 0.0024, 0.4113, 0.0038], ["Cr", "4a", 0.4802, 0.2557, 0.9676], ["P", "4a", 0.1258, 0.1956, 0.3032], ["P", "4a", 0.128, 0.1362, 0.8104], ["P", "4a", 0.1434, 0.4735, 0.8365], ["P", "4a", 0.2245, 0.3537, 0.7101], ["P", "4a", 0.2514, 0.3149, 0.2553], ["P", "4a", 0.266, 0.9814, 0.2751], ["P", "4a", 0.3494, 0.1377, 0.6566], ["P", "4a", 0.3534, 0.1979, 0.1559], ["P", "4a", 0.3663, 0.4684, 0.6804], ["O", "4a", 0.0125, 0.2113, 0.299], ["O", "4a", 0.0252, 0.1098, 0.8206], ["O", "4a", 0.0451, 0.4658, 0.8678], ["O", "4a", 0.088, 0.1694, 0.6402], ["O", "4a", 0.0974, 0.1635, 0.1375], ["O", "4a", 0.1281, 0.3068, 0.5621], ["O", "4a", 0.1268, 0.4677, 0.2195], ["O", "4a", 0.1338, 0.3385, 0.0795], ["O", "4a", 0.1512, 0.4013, 0.7602], ["O", "4a", 0.1546, 0.0188, 0.1193], ["O", "4a", 0.2151, 0.2625, 0.3522], ["O", "4a", 0.2166, 0.1445, 0.4654], ["O", "4a", 0.2171, 0.1898, 0.9687], ["O", "4a", 0.2257, 0.0747, 0.8582], ["O", "4a", 0.2678, 0.4057, 0.6216], ["O", "4a", 0.2816, 0.4767, 0.0234], ["O", "4a", 0.3332, 0.0616, 0.7076], ["O", "4a", 0.3356, 0.2704, 0.2199], ["O", "4a", 0.3375, 0.3224, 0.8779], ["O", "4a", 0.3386, 0.3685, 0.3894], ["O", "4a", 0.3572, 0.1892, 0.7827], ["O", "4a", 0.3676, 0.0222, 0.435], ["O", "4a", 0.3749, 0.1412, 0.2804], ["O", "4a", 0.3999, 0.4976, 0.8514], ["O", "4a", 0.455, 0.2096, 0.1322], ["O", "4a", 0.4567, 0.1388, 0.6421], ["O", "4a", 0.4769, 0.4473, 0.6819]], "relaxed_in": "r²SCAN+U (U = 1 eV on Cr)", "starting_structure": "a measured one from the Crystallography Open Database"}, "values": {"gap_slope_with_pressure_meV_per_GPa": 35.3, "gap_slope_with_log_volume_eV": -2.2, "least_direct_gap_slope_with_log_volume_eV": -2.2, "log_moment_slope_with_log_volume": 0.01, "hydrostatic_bulk_modulus_GPa": 62.2}, "ground_state": {"method": "r²SCAN+U", "program": "dft", "energy_above_hull_meV_per_atom": 0, "band_gap_eV": 3.58, "magnetic_order": "ferromagnetic", "kind_of_order_is_decided_in_this_method": false}, "notes_on_the_results": {"notes": ["With 2% less and more volume (steps of 0.02 in ln V), and the shape and atoms relaxed, in the same magnetic order, the pressure changes by +1.28 and −1.21 GPa, which is a bulk modulus of 62.2 GPa. Each 1% of volume changes a by 0.30%, b by 0.28% and c by 0.34%, and the angles too.", "The r²SCAN+U gap changes by +43 meV when squeezed and by −45 meV when stretched, so dE/d ln V is −2.20 eV and dE/dP is 35.3 meV per GPa.", "The gap stays direct, so the least direct gap has nearly the same slope.", "The integral of the spin density's size, which is 0.24 μB per atom, changes by −0.02% when squeezed and by +0.02% when stretched, so d ln m/d ln V is 0.01. The net moment doesn't change.", "The remaining notes are on the crystal's structure and ground state.", "The magnetic order is undecided, since the lowest states are too close to rank with confidence.", "The gap depends on the order: in r²SCAN+U and on the same k-points, another state, with opposed spins and no net moment, has a gap that is 0.13 eV wider."]}, "run_times": {"this_property": ["r²SCAN+U relaxation in a fixed cell, 7 runs (78 atoms, 45 k-points, spin-polarised): from 2.8 min (3 steps) to 5.7 min (6 steps) on 16 vCPUs (AMD EPYC), summing to 30 min.", "r²SCAN+U single point with band energies, 3 runs (78 atoms, 45 k-points, spin-polarised): from 2.3 min (bands at 33 k-points) to 3.5 min (bands at 46 k-points) on 16 vCPUs (AMD EPYC), summing to 8.9 min.", "Together these used 10 vCPU-hours."]}}